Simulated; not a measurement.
{"formula": "LuScO3", "space_group": "Pnma", "property": "electric field gradients and quadrupole couplings", "method": {"name": "r²SCAN", "program": "dft", "known_error": "In our tests on 74 crystals, 83 quadrupole couplings of various elements lay typically 10% from the measured ones, and within 25% four times in five, though small ones can be far off."}, "notes": ["The gradients are for atoms at rest. Vzz is the tensor's principal value of largest size. A coupling is the size of eQVzz/h, for the isotope's tabulated quadrupole moment Q (Stone, IAEA, INDC(NDS)-0833, 2021). A site's number counts its element's sites in the structure's order.", "Spin–orbit coupling is left out, which can move the gradients at and beside Lu. In our tests it moved some heavy elements' by next to nothing, and Bi's in Bi₂Se₃ by over half.", "The remaining notes are on the crystal's structure and ground state.", "The gap in r²SCAN is typically 20 to 30% too narrow, by our tests."], "caution": "Some of these results are doubtful; see the notes after them.", "values": {"sites": {"Lu": {"Vzz_1e21_V_per_m2": -23.5, "asymmetry": 0.85, "isotope": "175Lu", "quadrupole_coupling_size_MHz": 1981, "highest_NQR_line_MHz": 391}, "Sc": {"Vzz_1e21_V_per_m2": 2.31, "asymmetry": 0.69, "Vzz_axis": "at 81° to its shortest bond (to O)", "isotope": "45Sc", "quadrupole_coupling_size_MHz": 12.3, "highest_NQR_line_MHz": 2.5}, "O1": {"Vzz_1e21_V_per_m2": -1.25, "asymmetry": 0.39, "isotope": "17O", "quadrupole_coupling_size_MHz": 0.774, "highest_NQR_line_MHz": 0.226}, "O2": {"Vzz_1e21_V_per_m2": 2.39, "asymmetry": 0.44, "isotope": "17O", "quadrupole_coupling_size_MHz": 1.48, "highest_NQR_line_MHz": 0.428}}}, "structure": {"cell": {"a": 5.647, "b": 7.896, "c": 5.338}, "sites": [["Lu", "4c", 0.0639, 0.25, 0.4772], ["Sc", "4a", 0, 0, 0], ["O", "4c", 0.4362, 0.25, 0.6392], ["O", "8d", 0.1922, 0.5729, 0.6887]], "relaxed_in": "r²SCAN", "starting_structure": "a calculated one from the Materials Project"}, "ground_state": {"method": "r²SCAN", "program": "dft", "energy_above_hull_meV_per_atom": 43, "magnetic_order": "none"}, "notes_on_the_results": {"notes": ["Where the asymmetry is near 1, Vzz's sign and axis say little."]}, "run_times": {"this_property": ["r²SCAN single point with electric field gradients (20 atoms, 180 k-points): 20 s on 4 vCPUs (AMD EPYC)."]}}